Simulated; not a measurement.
{"formula": "ScGaAl2S6", "space_group": "C2/c", "property": "refractive index and optical absorption", "method": {"name": "r²SCAN by independent particles, moved to HSE06's gap, without excitons, local fields, phonons or spin–orbit coupling", "program": "dft", "known_error": "In our tests on 54 crystals with direct gaps over 1.2 eV, it missed the refractive index measured below the gap by 3% on average, while Abbe numbers were about a quarter too high, and absorption near the edge was often only half the measured."}, "notes": ["The onsets share the error of HSE06's gap. In our tests on 150 semiconductors to which it gave 1 to 4 eV, HSE06 missed the measured gap by 0.3 eV on average, and was up to about 1 eV too narrow in ionic ones.", "Coordinates of k are in the reciprocal axes of the conventional cell.", "The remaining notes are on the crystal's structure and ground state.", "The gap in r²SCAN is typically 20 to 30% too narrow, by our tests."], "values": {"refractive_index_at_long_wavelengths": 2.45, "electronic_permittivity": 5.98, "refractive_index_at_589_nm": 2.61, "refractive_index_at_589_nm_by_polarisation": {"at 6° from a": 2.57, "along b": 2.59, "nearly perpendicular to the ab plane": 2.66}, "birefringence_at_long_wavelengths": 0.072, "birefringence_at_589_nm": 0.087, "abbe_number": null, "onset_of_direct_absorption_at_1_per_μm_eV": 2.67, "onset_above_band_gap_eV": 0.46, "onset_of_direct_absorption_at_10_per_μm_eV": 3.35, "direct_absorption_at_589_nm_per_μm": 0, "efficiency_of_an_ideal_solar_cell_0.5_μm_thick_by_direct_absorption_percent": 8.8}, "structure": {"cell": {"a": 11.89, "b": 11.09, "c": 6.286, "beta": 101.58}, "sites": [["Sc", "4e", 0, 0.0923, 0.25], ["Ga", "4e", 0, 0.7228, 0.25], ["Al", "8f", 0.1858, 0.4107, 0.2947], ["S", "8f", 0.1177, 0.0922, 0.6374], ["S", "8f", 0.1197, 0.2481, 0.0962], ["S", "8f", 0.1327, 0.4158, 0.6201]], "relaxed_in": "r²SCAN", "starting_structure": "a calculated one from the Alexandria database"}, "ground_state": {"method": "r²SCAN", "program": "dft", "energy_above_hull_meV_per_atom": 89, "magnetic_order": "none"}, "notes_on_the_results": {"notes": ["Every transition is moved up by 0.69 eV, which makes the least direct gap 2.35 eV, as in HSE06. The band gap in HSE06 is 2.20 eV, and without phonons nothing is absorbed between the two.", "The transition across r²SCAN's least direct gap, at a point near k = (0.78, 0, −0.32), is weak: its Kane energy 2|p|²/m is 0.05 eV, as a mean over polarisations. The first transition at that point whose mean Kane energy is 1 eV or more lies 2.40 eV higher.", "Direct absorption that is under 1 per μm, but can still matter in a thick piece, begins at the least direct gap of 2.35 eV.", "Some polarisation reaches 1 per μm at 2.56 eV, and at 2.78 eV all of them do, a spread of 0.22 eV. The first polarisation lies at 21° from a and the last along b, 90° apart.", "Up to 9 eV, the mean ε₂, smoothed by 0.1 eV, has a peak of 9.1 at 6.5 eV.", "The mean index rises by 0.1662 from 656 to 486 nm, for an Abbe number of 9.7, which doesn't count, since the crystal absorbs at or near those wavelengths.", "Sunlight (AM1.5G) offers 10.6 mA/cm² above the band gap of 2.20 eV, of which a film 500 nm thick on a mirror, with no reflection at its front, absorbs 5.1 by direct transitions. With only the radiative loss of a perfect absorber with that gap, a film's efficiency would be 8.8%."]}, "run_times": {"this_property": ["HSE06 single point with band energies (20 atoms, 30 k-points, bands at 7 k-points): 26 s on 16 vCPUs (AMD EPYC).", "r²SCAN single point with independent-particle optics (20 atoms, 48 k-points, 12-point k-mesh for the optics, 154 bands, k·p interpolation between the k-points): 74 s on 4 vCPUs (AMD EPYC).", "r²SCAN single point with independent-particle optics (20 atoms, 48 k-points, 1 k-point for the optics, 43 empty bands): 22 s on 4 vCPUs (AMD EPYC).", "Together these used 13 vCPU-minutes."]}}